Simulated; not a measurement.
{"formula": "MnMoO4", "space_group": "C2/m", "property": "relaxed structure and ground state", "method": {"name": "RPBE", "program": "dft", "in_general": "The crystal is relaxed with density functional theory in a plane-wave PAW code, using RPBE, a GGA functional, with spin. DFT starts from a learned potential's guess (PET-MAD or PET-OMat) where that lies near the starting structure, and from the starting structure too where the guess goes far. A few collinear magnetic orders are tried wherever a moment survives, and the relaxation keeps the starting symmetry unless such an order lowers it. All this is at 0 K, for perfectly ordered crystals, without zero-point energy, spin–orbit coupling, a Hubbard U or long-range dispersion forces."}, "values": {"volume_Å3_per_atom": 15.22, "density_g_per_cm3": 3.91, "formation_energy_eV_per_atom": -1.798, "band_gap_eV": 1.76, "least_direct_gap_eV": 1.79, "magnetic_order": "antiferromagnetic", "net_spin_moment_μB_per_formula_unit": 0.0, "largest_atomic_spin_moment_μB": 4.08}, "structure": {"cell": {"a": 10.715, "b": 9.776, "c": 7.238, "beta": 105.47}, "sites": [["Mn", "4g", 0, 0.188, 0], ["Mn", "4i", 0.2075, 0, 0.3647], ["Mo", "4h", 0, 0.2534, 0.5], ["Mo", "4i", 0.272, 0, 0.906], ["O", "4i", 0.1449, 0, 0.038], ["O", "4i", 0.2056, 0, 0.6536], ["O", "8j", 0.042, 0.1555, 0.31], ["O", "8j", 0.1349, 0.3502, 0.0315], ["O", "8j", 0.1361, 0.3555, 0.6034]], "relaxed_in": "RPBE", "starting_structure": "a measured one from the Crystallography Open Database", "before_relaxation": {"space_group": "C2/m", "cell": {"a": 10.469, "b": 9.516, "c": 7.143, "beta": 106.28}, "sites": [["Mn", "4g", 0, 0.183, 0], ["Mn", "4i", 0.2047, 0, 0.3613], ["Mo", "4h", 0, 0.2516, 0.5], ["Mo", "4i", 0.2707, 0, 0.905], ["O", "4i", 0.1413, 0, 0.0365], ["O", "4i", 0.2029, 0, 0.6534], ["O", "8j", 0.0416, 0.1545, 0.3096], ["O", "8j", 0.1355, 0.3496, 0.0302], ["O", "8j", 0.1369, 0.3548, 0.6083]]}}, "measured": ["Measured at an unlisted temperature: a = 10.469 Å, b = 9.516 Å, c = 7.143 Å and β = 106.28° (Abrahams and Reddy, Journal of Chemical Physics 43, 2533, 1965; COD 1527061). The relaxed volume is 7.0% larger. In the measured cell, the relaxed fractional coordinates put every atom within 0.05 Å of its measured place."], "notes_on_the_results": {"notes": ["Relaxed MnMoO₄: space group C2/m, 24 atoms in the primitive cell, 15.22 Å³ per atom, 3.91 g/cm³", "Neighbours: Mn1 and Mn2 have 6 O at 2.10 to 2.37 Å [MnO₆ octahedron, uneven bonds, angles 79 to 100°]. Mo1 and Mo2 have 4 O at 1.76 to 1.86 Å [MoO₄ tetrahedron, angles 106 to 117°]. O1 has 1 Mo at 1.86 Å and 3 Mn (1 at 2.28 and 2 at 2.37 Å). O2, O4 and O5 have 1 Mo at 1.76 to 1.77 Å and 1 Mn at 2.10 to 2.16 Å (Mo–O–Mn 157 to 167°). O3 has 1 Mo at 1.83 Å and 2 Mn at 2.19 and 2.29 Å. The shortest Mn–Mn distance is 3.49 Å and Mn–Mo 3.57 Å.", "Formation energy: −1.798 eV per atom, from α-Mn (space group I-43m, taken as ferrimagnetic, unlike the real metal), bcc Mo (space group Im-3m) and O₂ molecules.", "Magnetism: antiferromagnetic, with no net moment. Spins are parallel out to 5.25 Å, and opposed in all of the Mn2–Mn2 pairs at 5.31 Å and in all of the Mn1–Mn1 pairs at 5.49 Å. The moments within atomic spheres, whose radii are about 0.4 of each atom's shortest bond and so grow with it, are Mn1 ±4.08, Mn2 ±4.05, Mo2 ±0.04 μB.", "This is the lowest state found from 22 collinear starts. On the structure relaxed from parallel spins, rougher runs with fewer k-points give the states these energies in meV per Mn, by the share of pairs that are opposed: this order (none of Mn1–Mn2 at 3.49 Å, none of Mn2–Mn2 at 5.25 Å and all at 5.31 Å), −13.0; none of Mn1–Mn2 at 3.49 Å, half of Mn2–Mn2 at 5.25 Å and all at 5.31 Å, −12.1; half of Mn1–Mn2 at 3.49 Å, all of Mn2–Mn2 at 5.25 Å and none at 5.31 Å, −12.0; all of Mn1–Mn2 at 3.49 Å, none of Mn2–Mn2 at 5.25 Å and all at 5.31 Å, −11.1; parallel, 0. With the full k-points, and relaxed only where that promised a gain, this state lies 12.9 meV per Mn below parallel spins. Relaxing this order promised next to no gain, so its structure is the one to which the parallel start relaxed. The list leaves out further states, from −12.0 up.", "Band gap (RPBE): 1.76 eV, indirect. The least direct gap is 1.79 eV. That is in the zone of the magnetic cell, which is twice as large as the crystal's primitive cell and folds its bands."]}, "run_times": {"this_calculation": ["The learned potential PET-OMat, first guess at the structure, which DFT may not use (24 atoms): 8 s on 4 vCPUs (AMD EPYC).", "RPBE single point, 12 runs (spin-polarised): from 14 s (24 atoms, 18 k-points, light settings) to 49 s (24 atoms, 32 k-points) on 4 vCPUs (Intel Xeon), summing to 4.6 min.", "RPBE single point, 18 runs (spin-polarised): from 8 s to 48 s (both of those: 48 atoms, 12 k-points, light settings) on 16 vCPUs, summing to 6.5 min.", "RPBE relaxation (24 atoms, 32 k-points, spin-polarised, 6 steps): 14 s on 16 vCPUs (Intel Xeon).", "RPBE single point with band energies, 2 runs (48 atoms, 60 k-points, spin-polarised): 38 s (bands at 26 k-points) and 3.4 min (bands at 51 k-points) on 16 vCPUs.", "Together these used 3.2 vCPU-hours."]}}